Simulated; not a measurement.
{"material": "Pt₃Ga on c-BN(001)", "family": "contacts to nitride semiconductors", "design": {"semiconductor": "c-BN", "face": "(001)", "contact": "Pt3Ga"}, "name": "Pt₃Ga on c-BN(001)", "semiconductor": "c-BN", "semiconductor_face": "(001)", "contact": "Pt3Ga", "contact_structure": "relaxed from COD 1523390", "contact_space_group": "P4/mbm", "spin": "none, so any magnetic order is left out", "terminating_element": null, "segregated_element": null, "method": "Periodic cells of alternating semiconductor and contact, each with two interfaces and its own orientation of the contact, which takes the strain. The learned potential PET-MAD chose each cell's endings and arrangement. Our DFT code then relaxed all but the semiconductor's middle in r²SCAN (PAW, 480 eV). A barrier joins r²SCAN's Fermi level to the bulk's HSE06 band edges through the electrostatic potential in that middle, with spin–orbit coupling in the valence edge. It and the interface energy are means of the cell's two interfaces. The interface energy is against the bulk semiconductor and the strained contact, whose strain energy is the learned potential's, at the chemical potentials given, which are in the middle of any range that is left free, and against the pure element for any added atoms. That with no reservoir has each cell at the potentials that favour it least, of those that the two crystals allow. A relaxation has settled once its forces are under 0.12 eV/Å and the next step promises under 0.03 eV, or once they are under 0.35 eV/Å and two steps have gained under 0.03 eV.", "check_against_measurements": {"summary": "This method failed its comparison with measurements on such contacts. Against published electron barriers of 13 contacts on GaN and AlN, it was 1.16 eV off (root mean square), though studies of n-type and p-type layers differ by more than that among themselves. Within one study, the difference between two contacts was 1.00 eV off, which is worse than the 0.42 eV of predicting none. AlGaN₂, BN, most compounds and interface energies are unchecked. That comparison came before the search was made to favour stoichiometric faces, and a rerun of most of its cases was still worse than predicting none. The calculated gaps of GaN and AlN are 3.15 and 5.61 eV, against a measured 3.43 (Liu et al., MRS Proceedings) and 6.02 (Physical Review B 82, 075208, 2010). So these values are this method's, and aren't known to be a real contact's.", "properties": {}}, "notes": ["with one cell, the barrier is that of the arrangement found, and another search could give a different one", "every interface is clean and at 0 K; the search lets the outer 3 to 4 Å of each crystal mix, which for a reactive metal can take up most or all of the contact, as that may be only 11 Å thick", "the search is short and can miss the lowest arrangement, and the barriers have no image lowering or band bending", "the k-mesh is shifted to leave out the zone's centre, so states at a band's very edge aren't sampled; a negative barrier means that the Fermi level lies in the band, and its size is rough", "VASP supplied the band edges' small steps from the k-mesh to the true extrema, and the spin–orbit shift", "in choosing the cells, any more or less N than a stoichiometric face has was priced at whichever end of the semiconductor's range of chemical potentials favours it least"], "electron_barrier_eV": 2.22, "hole_barrier_eV": 3.56, "hse06_band_gap_eV": 5.78, "interface_energy_J_per_m2": 3.97, "interface_energy_with_no_reservoir_J_per_m2": 4.61, "values_are": "means over the cells", "cells_without_a_result": 0, "barrier_standard_error_eV": 0.27, "barrier_standard_error_is": "from the 0.27 eV by which such a contact's cells usually scatter", "chemical_potentials_against_the_elements_eV": {"B": -1.32, "N": -1.32, "Pt": -0.32, "Ga": -0.96}, "cells": [{"contact_face": "(001)", "contact_strains_percent": [3.9, 3.9], "area_angstrom2": 32.6, "formula": "B45Ga8N44Pt20", "electron_barrier_eV": 2.22, "hole_barrier_eV": 3.56, "interface_energy_J_per_m2": 3.97, "k_mesh": [6, 6, 1], "largest_force_eV_per_angstrom": 0.345, "relaxation_settled": true, "thickest_mixed_layer_angstrom": 0.0, "contact_atoms": 28, "contact_atoms_over_3.6_angstrom_from_the_semiconductors": 18, "structure_from_the_learned_potential": {"lattice_angstrom": [[2.555, 5.11, 0.0], [-5.11, 2.555, 0.0], [-2.55, -1.339, 30.237]], "species": ["Pt", "Pt", "Pt", "Pt", "Ga", "Ga", "Pt", "Pt", "N", "N", "B", "B", "B", "B", "B", "N", "N", "N", "N", "N", "B", "B", "B", "B", "B", "N", "N", "N", "N", "N", "B", "B", "B", "B", "B", "N", "N", "N", "N", "N", "B", "B", "B", "B", "B", "N", "N", "N", "N", "N", "B", "B", "B", "B", "B", "N", "N", "N", "N", "N", "B", "B", "B", "B", "B", "N", "N", "N", "N", "N", "B", "B", "B", "B", "B", "N", "N", "N", "N", "N", "B", "B", "B", "B", "B", "N", "N", "N", "N", "N", "B", "B", "B", "B", "B", "N", "N", "Pt", "Pt", "Ga", "Ga", "Pt", "Pt", "Pt", "Pt", "Ga", "Ga", "Pt", "Pt", "Pt", "Pt", "Pt", "Pt", "Pt", "Pt", "Ga", "Ga"], "cartesian_positions_angstrom": [[0.01, 2.537, -11.486], [-1.278, 6.371, -11.281], [1.271, 5.101, -11.382], [-2.555, 3.82, -11.138], [-1.682, 1.798, -9.747], [-3.42, 5.865, -9.743], [-4.02, 2.74, -8.85], [-1.093, 4.92, -8.849], [-1.251, 2.71, -8.104], [-3.857, 4.95, -8.101], [-0.001, 2.548, -7.283], [-2.473, 2.605, -7.247], [-2.635, 5.062, -7.242], [-4.936, 2.553, -7.102], [-0.177, 5.108, -7.1], [-2.56, 6.385, -6.345], [-2.543, 1.28, -6.349], [0.028, 3.844, -6.314], [-0.024, 1.258, -6.311], [-2.555, 3.831, -6.296], [1.278, 3.839, -5.398], [-1.284, 3.833, -5.392], [-3.823, 3.83, -5.392], [-1.274, 6.391, -5.393], [-1.267, 1.268, -5.394], [1.278, 2.558, -4.516], [-3.824, 2.553, -4.512], [-1.268, 2.552, -4.518], [-1.272, 5.113, -4.516], [1.277, 5.105, -4.511], [0.005, 5.11, -3.601], [-2.545, 2.556, -3.606], [-2.549, 5.112, -3.605], [0.003, -0.0, -3.606], [0.003, 2.555, -3.602], [0.0, 6.387, -2.71], [-2.555, 3.832, -2.71], [-2.555, 6.387, -2.71], [0.0, 1.278, -2.71], [0.0, 3.832, -2.71], [1.278, 3.832, -1.807], [-1.278, 1.278, -1.807], [-1.278, 3.832, -1.807], [-1.278, 6.387, -1.807], [-3.832, 3.832, -1.807], [1.278, 5.11, -0.903], [-1.278, 2.555, -0.903], [-1.278, 5.11, -0.903], [-3.832, 2.555, -0.903], [-3.832, 5.11, -0.903], [-2.555, 5.11, 0.0], [0.0, 0.0, 0.0], [0.0, 2.555, 0.0], [0.0, 5.11, 0.0], [-2.555, 2.555, 0.0], [-2.555, 6.387, 0.903], [0.0, 1.278, 0.903], [0.0, 3.832, 0.903], [0.0, 6.387, 0.903], [-2.555, 3.832, 0.903], [-1.278, 3.832, 1.807], [-1.278, 6.387, 1.807], [-3.832, 3.832, 1.807], [1.278, 3.832, 1.807], [-1.278, 1.278, 1.807], [-1.278, 5.11, 2.71], [-3.832, 2.555, 2.71], [-3.832, 5.11, 2.71], [1.278, 5.11, 2.71], [-1.278, 2.555, 2.71], [0.001, 2.55, 3.599], [0.001, 5.11, 3.6], [-2.554, 2.557, 3.601], [-2.554, 5.11, 3.601], [-0.001, 0.001, 3.602], [-2.557, 1.278, 4.508], [-2.562, 6.389, 4.508], [-2.558, 3.834, 4.515], [-0.004, 3.826, 4.507], [-0.005, 1.275, 4.51], [-3.84, 3.847, 5.392], [1.273, 3.825, 5.392], [-1.279, 6.392, 5.386], [-1.278, 3.832, 5.39], [-1.283, 1.273, 5.394], [-3.845, 5.114, 6.296], [-3.826, 2.526, 6.297], [1.257, 5.138, 6.304], [-1.281, 2.544, 6.34], [-1.288, 5.124, 6.334], [-2.564, 2.729, 7.082], [-0.008, 4.94, 7.081], [-2.608, 5.184, 7.238], [0.037, 2.473, 7.25], [-5.116, 2.549, 7.27], [-2.725, 6.41, 8.089], [0.168, 1.238, 8.095], [-2.735, 3.651, 8.825], [0.158, 4.019, 8.824], [-0.649, 1.629, 9.785], [-1.893, 6.016, 9.772], [1.285, 2.547, 11.223], [-2.554, 1.258, 11.275], [-1.276, 3.816, 11.21], [0.004, -0.012, 11.603], [-1.881, 5.555, 13.162], [-0.69, 2.034, 13.16], [0.493, 4.418, 13.28], [-3.043, 3.22, 13.276], [0.925, 2.378, 15.079], [-2.414, 7.241, 14.943], [-1.387, 4.163, 15.301], [-2.148, 1.357, 15.178], [-3.332, 3.132, 16.969], [0.781, 4.368, 16.97], [-2.014, 5.81, 17.082], [-0.53, 1.817, 17.089]]}, "structure_relaxed_in_r2scan": {"lattice_angstrom": [[2.555, 5.11, 0.0], [-5.11, 2.555, 0.0], [-2.55, -1.29, 29.964]], "species": ["Pt", "Pt", "Pt", "Pt", "Ga", "Ga", "Pt", "Pt", "N", "N", "B", "B", "B", "B", "B", "N", "N", "N", "N", "N", "B", "B", "B", "B", "B", "N", "N", "N", "N", "N", "B", "B", "B", "B", "B", "N", "N", "N", "N", "N", "B", "B", "B", "B", "B", "N", "N", "N", "N", "N", "B", "B", "B", "B", "B", "N", "N", "N", "N", "N", "B", "B", "B", "B", "B", "N", "N", "N", "N", "N", "B", "B", "B", "B", "B", "N", "N", "N", "N", "N", "B", "B", "B", "B", "B", "N", "N", "N", "N", "N", "B", "B", "B", "B", "B", "N", "N", "Pt", "Pt", "Ga", "Ga", "Pt", "Pt", "Pt", "Pt", "Ga", "Ga", "Pt", "Pt", "Pt", "Pt", "Pt", "Pt", "Pt", "Pt", "Ga", "Ga"], "cartesian_positions_angstrom": [[-0.005, 2.555, -11.464], [-1.283, 6.388, -10.931], [1.273, 5.11, -11.432], [-2.56, 3.833, -11.044], [-1.646, 1.777, -9.75], [-3.474, 5.887, -9.749], [-4.053, 2.982, -8.882], [-1.064, 4.684, -8.882], [-1.259, 2.661, -8.065], [-3.858, 5.006, -8.061], [-0.005, 2.558, -7.253], [-2.51, 2.608, -7.266], [-2.606, 5.059, -7.264], [-4.954, 2.577, -7.153], [-0.158, 5.089, -7.155], [-2.551, 6.396, -6.366], [-2.565, 1.272, -6.37], [0.016, 3.849, -6.296], [-0.019, 1.265, -6.299], [-2.557, 3.832, -6.291], [1.277, 3.847, -5.419], [-1.285, 3.823, -5.399], [-3.83, 3.839, -5.4], [-1.278, 6.392, -5.426], [-1.283, 1.268, -5.423], [1.288, 2.565, -4.512], [-3.834, 2.551, -4.512], [-1.278, 2.544, -4.507], [-1.278, 5.118, -4.52], [1.273, 5.114, -4.512], [-0.002, 5.11, -3.611], [-2.558, 2.552, -3.612], [-2.549, 5.112, -3.611], [-0.005, -0.0, -3.612], [0.006, 2.555, -3.614], [0.0, 6.387, -2.71], [-2.555, 3.832, -2.71], [-2.555, 6.387, -2.71], [0.0, 1.278, -2.71], [0.0, 3.832, -2.71], [1.278, 3.832, -1.807], [-1.278, 1.278, -1.807], [-1.278, 3.832, -1.807], [-1.278, 6.387, -1.807], [-3.832, 3.832, -1.807], [1.278, 5.11, -0.903], [-1.278, 2.555, -0.903], [-1.278, 5.11, -0.903], [-3.832, 2.555, -0.903], [-3.832, 5.11, -0.903], [-2.555, 5.11, 0.0], [0.0, 0.0, 0.0], [0.0, 2.555, 0.0], [0.0, 5.11, 0.0], [-2.555, 2.555, 0.0], [-2.555, 6.387, 0.903], [0.0, 1.278, 0.903], [0.0, 3.832, 0.903], [0.0, 6.387, 0.903], [-2.555, 3.832, 0.903], [-1.278, 3.832, 1.807], [-1.278, 6.387, 1.807], [-3.832, 3.832, 1.807], [1.278, 3.832, 1.807], [-1.278, 1.278, 1.807], [-1.278, 5.11, 2.71], [-3.832, 2.555, 2.71], [-3.832, 5.11, 2.71], [1.278, 5.11, 2.71], [-1.278, 2.555, 2.71], [-0.003, 2.551, 3.612], [-0.0, 5.107, 3.612], [-2.555, 2.556, 3.612], [-2.552, 5.109, 3.612], [-0.0, -0.004, 3.613], [-2.556, 1.276, 4.508], [-2.549, 6.383, 4.516], [-2.551, 3.834, 4.517], [-0.009, 3.827, 4.515], [-0.008, 1.275, 4.513], [-3.84, 3.838, 5.403], [1.28, 3.823, 5.403], [-1.264, 6.383, 5.42], [-1.279, 3.831, 5.427], [-1.292, 1.278, 5.42], [-3.833, 5.108, 6.293], [-3.817, 2.533, 6.297], [1.261, 5.128, 6.298], [-1.287, 2.559, 6.37], [-1.272, 5.103, 6.372], [-2.578, 2.717, 7.155], [0.02, 4.948, 7.155], [-2.61, 5.16, 7.272], [0.051, 2.507, 7.271], [-5.11, 2.556, 7.247], [-2.676, 6.419, 8.056], [0.121, 1.249, 8.056], [-2.981, 3.622, 8.874], [0.424, 4.045, 8.875], [-0.645, 1.591, 9.784], [-1.909, 6.06, 9.781], [1.278, 2.548, 11.181], [-2.555, 1.265, 11.231], [-1.279, 3.822, 10.86], [0.0, -0.009, 11.597], [-1.892, 5.63, 13.187], [-0.663, 2.012, 13.188], [0.366, 4.414, 13.108], [-2.921, 3.228, 13.107], [1.275, 2.542, 14.89], [-2.553, 7.65, 14.703], [-1.278, 3.823, 15.249], [-2.552, 1.266, 15.093], [-3.436, 3.259, 16.852], [0.881, 4.382, 16.852], [-1.976, 5.798, 16.774], [-0.579, 1.842, 16.774]]}}], "notes_on_the_results": {"notes": ["the search could add or remove atoms at the chemical potentials given, as if from a reservoir, and the interface energy includes what that gained; had the two crystals been their only source, with pure elements left over, the same cells would give 4.61 J/m², or less if those elements reacted in turn"]}, "run_times": ["structure search with the learned potential PET-MAD (117 atoms): 720 s on 16 vCPUs (AMD EPYC).", "r²SCAN relaxation in our DFT code (117 atoms): 144 s on 16 vCPUs (Intel Xeon).", "r²SCAN single point in our DFT code (117 atoms): 404 s on 16 vCPUs (Intel Xeon)."]}